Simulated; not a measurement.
{"formula": "Ca2FeMoO6", "space_group": "C2/m", "property": "relaxed structure and formation energy", "method": {"name": "r²SCAN+U (U = 2.5 eV on Fe and 2.7 eV on Mo)", "program": "dft", "known_error": "On oxides and halides with a U in our tests, it missed measured formation enthalpies by 0.03 eV per atom and volumes by 1% on average. Its competing phases and elements may have used any of our builds. Put on one zero, their energies agreed within 0.13 meV per atom in nine of ten, but about one magnetic run in fifty ended in another state."}, "notes": ["A learned potential took the relaxation's first steps, and DFT finished it. No distortion of lower symmetry was looked for, except any that an order of spins or orbitals brings, so the crystal may be unstable against one.", "The hull is built from a list of measured and predicted phases of these elements, in the same method. Most of those were relaxed by a learned potential and then loosely by DFT, which in a few left the potential's cell as it was.", "The energies of the metals with a U, and of O₂, F₂ and Cl₂, each have a shift that is fitted to measured formation enthalpies.", "A label such as O1 counts that element's sites, in the structure's order.", "The formation energy is relative to fcc Ca, Fe's fitted energy, Mo's fitted energy and O₂'s fitted energy.", "Its gap is called direct or indirect in the zone of the magnetic cell, which is twice as large as the crystal's primitive cell and folds its bands.", "In our tests on oxides, the gap in r²SCAN with a U missed measured ones by 0.5 eV on average, and was about as often too wide as too narrow.", "r²SCAN+U can choose the wrong magnetic order, or give one to a crystal that really has none."], "caution": "Some of these results are doubtful; see the notes after them.", "values": {"formation_energy_eV_per_atom": -2.519, "energy_above_hull_meV_per_atom": 42, "band_gap_eV": 0.71, "gap_is_direct": false, "least_direct_gap_eV": 0.86, "density_g_per_cm3": 4.63, "volume_Å3_per_atom": 11.75, "magnetic_order": "antiferromagnetic", "kind_of_order_is_decided_in_this_method": true, "net_moment_μB_per_formula_unit": 0.0, "dimensions_of_bonding": 3, "is_polar": false, "nearest_neighbours_Å": {"Mo–O": 1.91, "Fe–O": 2.06, "Ca–O": 2.32}, "neighbours": {"Ca": "7 O (5 at 2.32 to 2.41 and 2 at 2.84 Å) [4 more O at 3.08 to 3.13 Å]", "Fe": "6 O (2 at 2.06 and 4 at 2.10 Å) [FeO₆ octahedron, angles 86 to 94°]", "Mo": "6 O (4 at 1.91 and 2 at 1.93 Å) [MoO₆ octahedron]", "O1": "1 Mo at 1.93 Å, 1 Fe at 2.06 Å (Mo–O–Fe 147°) and 3 Ca (1 at 2.32 and 2 at 2.84 Å)", "O2": "1 Mo at 1.91 Å, 1 Fe at 2.10 Å (Mo–O–Fe 155°) and 2 Ca at 2.39 and 2.41 Å"}, "shortest_distances_of_other_pairs_Å": {"Ca–Mo": 3.27, "Ca–Fe": 3.3, "Ca–Ca": 3.77, "Fe–Mo": 3.83}, "lowest_mixture_of_other_formulas": [{"formula": "Ca2Fe2O5", "space_group": "Pnma", "share_of_atoms": 0.45, "formation_energy_eV_per_atom": -2.452, "structure_is_from": "the Materials Project"}, {"formula": "CaMoO4", "space_group": "I4_1/a", "share_of_atoms": 0.3, "formation_energy_eV_per_atom": -2.662, "structure_is_from": "the Materials Project"}, {"formula": "CaMoO3", "space_group": "P2_1/c", "share_of_atoms": 0.25, "formation_energy_eV_per_atom": -2.637, "structure_is_from": "the Materials Project"}], "energy_above_that_mixture_meV_per_atom": 42}, "measured": ["Measured on Ca2FeMoO6 (monoclinic double perovskite, P21/c): saturation moment per atom 0.37 μB (ceramic, SQUID magnetometry).", "Measured on Ca2FeMoO6 (B-site ordered monoclinic double perovskite, P21/c): saturation moment per atom 0.36 μB (ceramic, 5 K, SQUID magnetometry).", "Measured on Ca2FeMoO6 (P21/c): volume 11.52 Å³/atom (diffraction)."], "structure": {"cell": {"a": 9.428, "b": 5.53, "c": 5.549, "beta": 125.66}, "sites": [["Ca", "4i", 0.2503, 0, 0.7317], ["Fe", "2a", 0, 0, 0], ["Mo", "2d", 0, 0.5, 0.5], ["O", "4i", 0.2596, 0, 0.1582], ["O", "8j", 0.056, 0.2589, 0.3207]], "relaxed_in": "r²SCAN+U (U = 2.5 eV on Fe and 2.7 eV on Mo)", "before_relaxation": {"source": "a calculated one from the Alexandria database", "space_group": "C2/m", "cell": {"a": 9.562, "b": 5.624, "c": 5.608, "beta": 125.44}, "sites": [["Ca", "4i", 0.25, 0, 0.7282], ["Fe", "2a", 0, 0, 0], ["Mo", "2d", 0, 0.5, 0.5], ["O", "4i", 0.261, 0, 0.1551], ["O", "8j", 0.0584, 0.2589, 0.323]]}}, "notes_on_the_results": {"notes": ["Through its 7 O, Ca shares edges with 4 Ca, 3 Fe and 3 Mo, and corners with 2 Ca, 1 Fe and 1 Mo. Through its 6 O, Fe shares edges with 6 Ca, and corners with 2 Ca and 6 Mo. Through its 6 O, Mo shares edges with 6 Ca, and corners with 2 Ca and 6 Fe.", "Another structure of this formula, a measured one (COD 4002219) in space group P2_1/c, lies 37 meV per atom below the crystal. That structure has a formation energy of −2.557 eV per atom and 11.5 Å³ per atom, and is listed with 20 atoms in its primitive cell. On its own mesh of k-points, that structure's gap is 0.4 eV in r²SCAN+U (a full calculation may find another magnetic order, and a gap that differs by about 1 eV).", "Occupations of the d shells' natural orbitals, out of 1 for each spin, with U = 2.5 eV on Fe and 2.7 eV on Mo: Fe, majority 1.00 × 2, 0.99, 0.98 × 2 and minority 0.89, 0.14, 0.10, 0.05 × 2; Mo, 0.41 × 2, 0.40, 0.38, 0.37 in both spins.", "The electrons with a U may settle in several states, and this is the lowest that a search found in this cell."]}, "run_times": {"relaxation_and_ground_state": ["The learned potential PET-OMat, first guess at the structure, which DFT may not use (10 atoms): 9 s on 4 vCPUs (Intel Xeon).", "r²SCAN+U single point, 10 runs: from 8 s (10 atoms, 144 k-points, light settings) to 17 s (10 atoms, 192 k-points, spin-polarised, light settings) on 4 vCPUs (Intel Xeon), summing to 2.2 min.", "r²SCAN+U single point, 8 runs (spin-polarised): from 8 s (20 atoms, 81 k-points, light settings) to 27 s (20 atoms, 96 k-points, light settings) on 16 vCPUs, summing to 2.0 min.", "r²SCAN+U search for the lowest filling of the orbitals, 2 runs (spin-polarised, light settings): 16 s (20 atoms, 15 k-points) and 58 s (10 atoms, 3×3×3 k-mesh) on 4 vCPUs.", "r²SCAN+U relaxation, 2 runs (spin-polarised): 16 s (10 atoms, 162 k-points, 6 steps) and 49 s (20 atoms, 192 k-points, 5 steps) on 16 vCPUs (AMD EPYC).", "r²SCAN+U single point with band energies, 3 runs (20 atoms, 192 k-points, spin-polarised): from 18 s (bands at 15 k-points) to 41 s (bands at 162 k-points) on 16 vCPUs (AMD EPYC), summing to 81 s.", "Together these used 86 vCPU-minutes."]}}